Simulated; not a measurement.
{"formula": "Ba3NdRu2O9", "space_group": "P6_3/mmc", "property": "vacancy", "of": {"defect": "Nd vacancy", "charge": 0}, "method": {"name": "r²SCAN supercell, relaxed in a fixed cell", "program": "our DFT code", "known_error": "In 25 pure metals the vacancy's energy was 0.3 eV from the measured one on average and up to 1.1 eV off, and five vacancies other than O's in compounds with a gap were 0.2 to 1.1 eV too low; no alloy or metallic compound was checked, and of magnetic compounds only two oxides, whose O vacancies were 0.3 and 0.9 eV too high."}, "notes": ["It is in an antiferromagnetic supercell of 120 atoms that repeats every 11.9 Å.", "The 4f electrons of Nd are held in the core, so a vacancy's electrons or holes can't change their number here. If they do in the real crystal, the vacancy takes less energy.", "In the compound the chemical potential of Nd is at most its element's, and wherever it is lower, the vacancy costs less by as much.", "Only the neutral defect was calculated, though in a crystal with a gap a charged one may cost less.", "The remaining notes are on the crystal's structure and ground state.", "Nd is calculated as trivalent, with its 4f electrons held in the core, so their moment and levels are left out. Its PAW file is pslibrary's, regenerated with an added f projector that was set by agreement with VASP.", "r²SCAN can choose the wrong magnetic order, or give one to a crystal that really has none."], "caution": "The crystal's structure or ground state is in some doubt; see the notes after the results.", "values": {"formation_energy_with_its_atom_put_in_its_element_eV": 7.83, "the_same_with_no_atom_moved_eV": 10.48, "element_as": "double hcp Nd (space group P6_3/mmc)", "change_of_net_moment_without_4f_moments_muB": 3.0}, "structure": {"cell": {"a": 5.954, "c": 14.896}, "sites": [["Ba", "2b", 0, 0, 0.25], ["Ba", "4f", "1/3", "2/3", 0.1075], ["Nd", "2a", 0, 0, 0], ["Ru", "4f", "1/3", "2/3", 0.6642], ["O", "6h", 0.5106, 0.0212, 0.25], ["O", "12k", 0.1775, 0.355, 0.594]], "relaxed_in": "r²SCAN", "starting_structure": "a measured one from the Crystallography Open Database"}, "ground_state": {"method": "r²SCAN", "program": "our DFT code", "energy_above_hull_meV_per_atom": 0, "magnetic_order_without_4f_moments": "antiferromagnetic"}, "notes_on_the_results": {"notes": ["Relaxing moves the nearest atoms: 6 O by 0.02 Å outwards on average. The distances that shorten by 0.4 Å or more, to under 3.6 Å, are 5 Ba–O from 3.40 to 2.95 Å.", "The crystal's gap in r²SCAN is 0.60 eV, and the vacancy leaves 2.0 empty states in it, about 0.4 eV above the valence band.", "A learned potential (PET-OMat) gave DFT its first guess, and found no other low minimum by pushing the atoms around this vacancy. Six further starting structures for DFT had a new bond between two of the vacancy's anions, or one anion moved into the empty site. One of the second kind gave the lowest form. Also relaxed: the same site from a starting structure with an anion in the empty site, 0.04 eV higher (its largest move is Ba's 0.45 Å and its shortest new contact is Ba–O at 2.95 Å); the same site from a starting structure with bonded anions, 0.10 eV higher (its largest move is Ba's 0.45 Å and its shortest new contact is Ba–O at 2.95 Å); the same site from its first guess, 0.17 eV higher (its largest move is Ba's 0.44 Å, its shortest new contact is Ba–O at 2.94 Å and its highest filled level lies about 0.4 eV above the valence band); the same site from a starting structure with bonded anions, 0.24 eV higher.", "The remaining notes are on the crystal's structure and ground state.", "Without a U, the gap in r²SCAN of a compound with moments on an open d shell can be several times too narrow.", "The ground state leaves out spin–orbit coupling, which is strong on Ru, and can change or remove the moments, and with them the order and any gap."]}, "run_times": {"this_property": ["The learned potential PET-OMat, relaxations of a supercell with a vacancy (119 atoms, 1 defect position): 1.8 min on 16 vCPUs (AMD EPYC).", "Our DFT code, r²SCAN relaxation in a fixed cell, 9 runs (8 k-points, spin-polarised): from 3.3 min (119 atoms, 16 steps) to 12 min (119 atoms, 20 steps) on 16 vCPUs (AMD EPYC), summing to 68 min.", "Our DFT code, r²SCAN single point, 11 runs (spin-polarised): from 14 s (60 atoms, 16 k-points) to 6.0 min (120 atoms, 24 k-points) on 16 vCPUs (AMD EPYC), summing to 30 min.", "Together these used 27 vCPU-hours.", "Its runs, timed or not, include those on the perfect crystal, but not any shared ones behind its element's energy."]}}